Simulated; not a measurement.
{"formula": "Fe14CoSi", "space_group": "Cmmm", "property": "Bader charges", "method": {"name": "r²SCAN, with Bader's analysis of the density", "program": "our DFT code", "known_error": "In our tests on over 100 crystals, our DFT code's and VASP's mean charges of an element differed by 0.01 e in the median, and by about 0.3 e at most, in perchlorates, where our DFT code's match a calculation with all the electrons."}, "notes": ["Sites are numbered by element in the order of the structure's list, and are given only where an element's atoms differ by 0.05 e or more.", "A Bader charge is not an oxidation state: in a salt it's usually smaller, and in an alloy it also counts how the atoms share the space.", "Our own script averages the atoms' charges, and gives any maximum of the density on a bond between two like atoms of a non-metal or metalloid to those atoms.", "Electrons between the atoms, as in an electride, count as an atom's unless the density has a maximum there.", "The remaining notes are on the crystal's structure and ground state.", "r²SCAN puts the magnetic metals Cr, Fe and Co too low in energy beside many of their compounds, so one that has been made can seem unstable, most of all where that element is among its competing phases.", "r²SCAN can give a metal moments that are too large, or that the real one lacks, and can choose the wrong order."], "values": {"mean_charges_e": {"Fe": 0.04, "Co": -0.18, "Si": -0.38}, "charges_of_unlike_sites_e": {"Fe1": 0.03, "Fe2": -0.02, "Fe3": 0.03, "Fe4": 0.08, "Fe5": 0.04, "Fe6": 0.05}, "mean_basin_volumes_Å3": {"Fe": 11.4, "Co": 11.7, "Si": 13.8}}, "structure": {"cell": {"a": 5.749, "b": 8.035, "c": 8.026}, "sites": [["Fe", "2a", 0, 0, 0], ["Fe", "2b", 0.5, 0, 0], ["Fe", "4e", 0.25, 0.25, 0], ["Fe", "4f", 0.25, 0.25, 0.5], ["Fe", "8n", 0, 0.246, 0.2527], ["Fe", "8o", 0.2543, 0, 0.2509], ["Co", "2c", 0.5, 0, 0.5], ["Si", "2d", 0, 0, 0.5]], "relaxed_in": "r²SCAN", "starting_structure": "a calculated one from the Alexandria database"}, "ground_state": {"method": "r²SCAN", "program": "our DFT code", "energy_above_hull_meV_per_atom": 14, "magnetic_order": "ferromagnetic"}, "run_times": {"this_property": ["Our DFT code, r²SCAN single point with Bader charges (16 atoms, 1,152 k-points, spin-polarised): 3.4 min on 16 vCPUs (AMD EPYC)."]}}